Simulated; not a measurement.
{"formula": "RhIrCu", "space_group": "P4/nmm", "property": "electric field gradients and quadrupole couplings", "method": {"name": "r²SCAN", "program": "dft", "known_error": "These runs use's own PAW data, which differ from the ground state's."}, "notes": ["The gradients are for atoms at rest. Vzz is the tensor's principal value of largest size. A coupling is the size of eQVzz/h, for the isotope's tabulated quadrupole moment Q (Stone, IAEA, INDC(NDS)-0833, 2021).", "Spin–orbit coupling is left out, which can move the gradients at and beside Ir. In our tests it moved some heavy elements' by next to nothing, and Bi's in Bi₂Se₃ by over half."], "caution": "Some of these results are doubtful; see the notes after them.", "structure": {"origin_choice": 2, "cell": {"a": 2.709, "c": 10.774}, "sites": [["Rh", "2c", 0.25, 0.25, 0.2378], ["Ir", "2c", 0.25, 0.25, 0.5887], ["Cu", "2c", 0.25, 0.25, 0.9273]], "relaxed_in": "r²SCAN", "starting_structure": "a calculated one from the Alexandria database"}, "values": {"sites": {"Rh": {"Vzz_1e21_V_per_m2": 0.89, "asymmetry": 0.0}, "Ir": {"Vzz_1e21_V_per_m2": -1.11, "asymmetry": 0.0, "Vzz_axis": "along c", "isotope": "191Ir", "quadrupole_coupling_size_MHz": 21.9, "highest_NQR_line_MHz": 11.0}, "Cu": {"Vzz_1e21_V_per_m2": 0.34, "asymmetry": 0.0, "isotope": "63Cu", "quadrupole_coupling_size_MHz": 1.82, "highest_NQR_line_MHz": 0.91}}}, "ground_state": {"method": "r²SCAN", "program": "dft", "energy_above_hull_meV_per_atom": 20, "magnetic_order": "none"}, "notes_on_the_results": {"notes": ["At Ir, a coarser mesh of k-points changes the gradient by 8%.", "By Löwdin's projections in the DFT code, Ir's d orbitals hold 7.82 electrons, and dxy + dx²−y² − (dxz + dyz)/2 − dz² is 0.00, with z along the axis of Vzz. These counts move charge from anions to cations, so they compare only between sites with like neighbours, and to about 0.03 electron. A positive imbalance makes Vzz more positive, but uneven p orbitals, which aren't counted, often outweigh it.", "The gradient at Ir is less sure than the known error says.", "At Rh and Cu, a coarser mesh of k-points may change the gradient by up to a quarter, or by 0.04 × 10²¹ V/m² where it is small."]}, "run_times": {"this_property": ["r²SCAN single point with electric field gradients (6 atoms, 4,840 k-points): 60 s on 4 vCPUs (Intel Xeon).", "r²SCAN single point with electric field gradients on a coarser k-mesh as a check (6 atoms, 2,312 k-points): 16 s on 4 vCPUs (Intel Xeon).", "r²SCAN single point (6 atoms, 1,176 k-points): 21 s on 4 vCPUs (AMD EPYC).", "Together these used 6.5 vCPU-minutes."]}}